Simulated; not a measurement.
{"formula": "CdIn2O4", "space_group": "Fd-3m", "property": "the gap and the moments in HISS, a hybrid with two range separations", "method": {"name": "a middle-range hybrid, starting from the crystal as relaxed in r²SCAN", "program": "dft", "run_in": "HISS", "in_general": "HISS has exact exchange only at middle range (Lucero et al., 2012). Spin–orbit coupling and zero-point motion are left out. Allowing for those, in our tests it usually beat HSE06 in main-group semiconductors above 1.5 eV (tetrahedral ones mostly within 0.3), copper and silver halides, and wide-gap ionic crystals, though there it stays too narrow. Narrower gaps were too wide, and transition-metal oxides' by up to 3 eV. The DFT code gives the levels and the moments, and our own scripts find the band edges among them.", "caveats": ["The authors of HISS fitted its three parameters partly to the band gaps of a small set of solids, and this crystal may have been among them.", "It is calculated as a normal spinel, with all the Cd on the tetrahedral sites. Real samples can be partly inverted."]}, "notes": ["The DFT code calculated the crystal as relaxed in r²SCAN, with no atom moved, in HISS, which has exact exchange only at middle range, on PBE: at most 36%, where two electrons are 0.8 Å apart, and none where they meet or are far apart."], "structure": {"origin_choice": 2, "cell": {"a": 9.201}, "sites": [["Cd", "8a", 0.125, 0.125, 0.125], ["In", "16d", 0.5, 0.5, 0.5], ["O", "32e", 0.2631, 0.2631, 0.2631]], "relaxed_in": "r²SCAN", "starting_structure": "a measured one from the Crystallography Open Database"}, "values": {"band_gap_by_HISS_in_eV": 3.46, "excess_of_the_least_direct_gap_over_the_band_gap_by_HISS_in_eV": 0.08}, "notes_on_the_results": {"notes": ["Band gap (HISS): 3.46 eV, indirect, from L to Γ. The least direct gap is 3.54 eV, at Γ. r²SCAN's own gap is 1.57 eV, and its least direct gap is 1.63 eV."]}, "run_times": {"this_calculation": ["HISS single point (14 atoms, 4×4×4 k-mesh): 22 s on 16 vCPUs (AMD EPYC)."]}}